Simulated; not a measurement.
{"formula": "YHfAg6", "space_group": "Pmm2", "property": "plasma frequency and Fermi velocity", "method": {"name": "r²SCAN", "program": "The DFT code and BoltzTraP2 26.3.1", "known_error": "In our tests on 28 metals, its plasma frequencies missed the measured ones by 13% in the median and were mostly too high, most of all in the magnets Fe and FeSn, at 1.7 and 2.6 times the measured."}, "notes": ["BoltzTraP2 interpolated the bands from 588 irreducible k-points. The sums over the Fermi surface are at 300 K, without spin–orbit coupling. The plasma frequency is Drude's, unscreened. All electrons are taken to have one mean free path λ, which isn't calculated. Correlations that make electrons heavier are left out."], "structure": {"cell": {"a": 4.9, "b": 6.114, "c": 5.064}, "sites": [["Y", "1a", 0, 0, 0], ["Hf", "1d", 0.5, 0.5, 0.309], ["Ag", "1b", 0, 0.5, 0.9918], ["Ag", "1c", 0.5, 0, 0.3461], ["Ag", "2g", 0, 0.2678, 0.4935], ["Ag", "2h", 0.5, 0.2602, 0.8158]], "relaxed_in": "r²SCAN", "starting_structure": "a calculated one from the Open Quantum Materials Database"}, "values": {"plasma_frequency_eV": 3.86, "rms_fermi_velocity_1e5_m_per_s": 4.9, "resistivity_times_mean_free_path_1e-16_ohm_m2": 17.8, "lowest_plasma_frequency_eV": 3.35, "highest_plasma_frequency_eV": 4.53, "resistivity_times_mean_free_path_along_best_axis_1e-16_ohm_m2": 13.2, "resistivity_times_mean_free_path_along_worst_axis_1e-16_ohm_m2": 23.5}, "ground_state": {"method": "r²SCAN", "program": "dft", "energy_above_hull_meV_per_atom": 54, "magnetic_order": "none"}, "notes_on_the_results": {"notes": ["The plasma frequency is 4.53 eV along b, 3.58 along c and 3.35 along a, with a root mean square of 3.86. On their own k-mesh, these sums have 0.45 states per eV and atom at the Fermi level.", "The resistivity times λ is 13.2 × 10⁻¹⁶ Ω m² along b, 20.0 along c and 23.5 along a, with a harmonic mean of 17.8."]}, "run_times": {"this_property": ["r²SCAN single point with band energies (8 atoms, 300 k-points, bands at 96 k-points): 28 s on 4 vCPUs (AMD EPYC).", "r²SCAN single point with band energies, 4 runs (8 atoms, 300 k-points): from 12 s (bands at 240 k-points) to 30 s (bands at 320 k-points) on 16 vCPUs (AMD EPYC), summing to 87 s.", "BoltzTraP2, band interpolation and Boltzmann transport, 3 runs (8 atoms): from 6 s (5 bands, 96 irreducible k-points) to 10 s (6 bands, 588 irreducible k-points) on 4 vCPUs (AMD EPYC), summing to 25 s.", "Together these used 27 vCPU-minutes."]}}